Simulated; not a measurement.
{"title": "Selective deposition: HfCp(NMe₂)₃ [(cyclopentadienyl)tris(dimethylamido)hafnium] on a layer of the inhibitor hexyne [3-hexyne] on bare W(110)", "layer": {"each_molecule_binds_by": "hexyne → C₆H₉* + ½ H₂", "molecules_in_the_full_cell": 5, "molecules_per_nm2": 3.4, "note": "The layer is taken as given here, whether or not it would form and last at a process's temperature."}, "notation": "A star marks what is bound to the surface, and an inhibitor's group is written as its formula in square brackets.", "series": [{"series": "Selective deposition: HfCp(NMe₂)₃ [(cyclopentadienyl)tris(dimethylamido)hafnium] on a layer of hexyne [3-hexyne] on each surface", "what_changes": "the surface"}, {"series": "Selective deposition: each precursor on a layer of hexyne [3-hexyne] on bare W(110)", "what_changes": "the precursor"}, {"series": "Selective deposition: HfCp(NMe₂)₃ [(cyclopentadienyl)tris(dimethylamido)hafnium] on a layer of each inhibitor on bare W(110)", "what_changes": "the inhibitor"}], "method": {"slab": "The slab was cut from the bulk crystal, with 4 atomic layers. The lowest 2 are held at the bulk's places. Its pattern was then repeated in a wider cell. Learned potentials proposed the layer's packing. For this record DFT relaxed all but the 42 held atoms of the slab's 159 (W₈₄C₃₀H₄₅), in a periodic cell of 12.94 by 12.94 Å at 118° (1.48 nm²) that is 30 Å high. Those atoms and that height are the full layer's.", "dft": "Plane-wave PAW DFT, with a cutoff of 510 eV (around which the plane waves fade out), a 2×2 mesh of k-points shifted from Γ by 0.5 and 0.5 of a step, Gaussian smearing of 0.2 eV and a dipole correction. Each gas is one molecule in a box, at the same cutoff. Structures were converged on r²SCAN+rVV10's own forces, to 0.05 eV/Å, or at worst 0.1, unless a doubt says otherwise, by our optimiser, in which a learned potential only chooses the next point. Each energy is then a single point with a search for lower electronic states, magnetic ones included. The values in optB88-vdW and rev-vdW-DF2 are such single points on r²SCAN+rVV10's structures, and not those methods' own minima or saddles.", "search": "The structures were proposed by the potential PET-MAD (PET-MAD-S 1.6, learned from r²SCAN without spin), with D3(BJ) added. For binding, the whole precursor was dropped on the layer from up to 30 starts, and the lowest were briefly annealed with the layer. A reaction's own start counts as bound too, unless the potential's way in to it has a hump that would hinder it. A lower start behind such a hump is noted, or listed as a reaction if it binds by over 1.8 eV. Each search's energies count from the lowest, in DFT, of a few forms of the layer alone, among them any lower one that it had itself made. These reactions were searched, unless a note says otherwise: the sort that is fastest on the clean face and up to two others, at the roomiest places that the layer leaves, and the likeliest of a few sorts of attack on the inhibitor. For each, the precursor was lowered into the layer from up to 30 starts, held with its bonds half made, and annealed. The lowest structures were climbed to saddles, or scanned along those bonds. Where the top was low, the precursor was also drawn back out by stages, to look for a higher point on its way in. DFT then converged the best path's top and its products, but didn't follow the path between them. A saddle has a negative curvature in DFT along the reacting bonds, and may have soft unstable motions besides. Where none was reached, the top is a structure that springs held, without the springs' energy, which can lie above or below the true saddle. Where the way in has a top too, the values are for the one whose free energy at 500 K is estimated to be higher, and each rate takes whichever is higher by its own method and temperature. A second learned potential also annealed some of the best structures, and its structure is used where DFT found that clearly lower. A lower pose or path, or another reaction altogether, may exist.", "states": "All of these are r²SCAN+rVV10's, unless a key names another method. An atom's number is its place in the cell, and a bonded neighbour is any atom within about 1.3 times the sum of the covalent radii, which at a saddle can be a mere contact. Energies count from the surface before the step, with any arriving gas far away. Atoms' moments are Hirshfeld's. The dipole is the whole cell's, and is positive where its positive end is on top. The room above a site is the mean distance to the inhibitors' nearest heavy atom from points 1.5, 3 and 4.5 Å above it, each counted up to 6 Å. Positions are those of the precursor and the atoms that hold it, with the vacuum along +z.", "rates": "Rates are by transition-state theory, from each named method's energies on r²SCAN+rVV10's structures, with a value for each temperature. The spread is the range of the methods' logarithms. rev-vdW-DF2 and optB88-vdW are close kin, so their agreement shows little. Gases are ideal, with their translation, rigid rotation, symmetry number and spin. Estimated vibrations come from a rule of ours, which turns a gas's rigid motions into soft vibrations and is fitted to calculated ones, so their prefactors are only typical ones. On 919 calculated states, most of them outside that fit, it misses the free energy's thermal part by 12% on average (about 13-fold in a rate at 280 °C), and by far more with bulky ligands, so it's shifted to match a like calculated state where there is one. For a bulky precursor that is bonded or reacting on an insulator's layer, that shift instead comes from fits of ours to how tightly its structure is held, made on about 4,000 calculated states. With each face left out in turn, they miss those states' thermal part by 5% on average (about threefold in a rate at 250 °C). They're less sure in the most crowded states, and at a top that is no saddle. On a conductor's layer the same fits are used, and are less sure, since they were made on insulators. They're corrected there by half of their mean miss on the clean face, for that precursor or else for others. Every site is taken to cover 0.2 nm², to match the calculated one, to ignore its neighbours and to trap each molecule that strikes it while it's empty. Desorption follows from that by detailed balance. “At once” marks a constant over kT/h, about 10¹³ s⁻¹, where this theory fails and no spread is given. A reaction's rate is how fast an unreacted site is converted for good, if that were its only reaction. A product can fall back until its by-product leaves, or until a further step uses it up, which is assumed to take a second. Only the time that a site spends unreacted is counted, so a rate can exceed that step's. An H atom that splits off an arriving molecule on a metal is assumed not to return. The rate includes the wait for a molecule, so it can't exceed the collisions, and methods that all reach that limit may still differ on the barrier. Tunnelling, other conformers and a weakly bound molecule's free gliding are left out, so the spread isn't the whole error. These are single steps on an ideal face, and not rates of growth."}, "known_errors": ["This method's transition states missed our check against measurements: r²SCAN+rVV10 put 18 of 19, mostly of small molecules on silicon and metals, lower against the gas than experiments do, and was off by 0.38 eV on average (76% of their mean size, or 3.7 decades in a rate at 250 °C), and rev-vdW-DF2 by 0.30 eV (59%). A second check judged r²SCAN+rVV10's mean errors by pass marks that we fixed beforehand. Its measurements are mostly of small molecules, and its desorptions mostly of weakly bound ones, near 200 K. The 55 free-energy barriers to desorption from metals were 22% off, mostly too high, which passes, but is no better than guessing one value for all (rev-vdW-DF2 was 30% off, mostly too low, and misses). Without Au and Ag r²SCAN+rVV10's error is 32%, which would miss. The 31 on bare oxides and graphite were 18% off, which passes (rev-vdW-DF2 was 29% off, and misses). The 20 prefactors of desorption were 1.5 decades off, mostly too high, which only just passes, but is no better than guessing one value for all. The 16 free-energy barriers to a first reaction on metals were 26% off, mostly too low, which misses (rev-vdW-DF2 was 26% off, mostly too low, and misses). The 14 free-energy barriers to a layer's decomposition on metals were 51% off, mostly too high, which misses, and is no better than guessing one value for all (rev-vdW-DF2 was 50% off, and misses). The worst was four times too high, in a perfect layer that left its fragments no free site, and 3 more layers gave no value. The 10 chances that a precursor reacts at a collision were 4.2 decades off, too high in 8, which misses, and is no better than guessing one value for all (rev-vdW-DF2 was 4.0 decades off, too high in 8, and misses). About half of those references are our estimates from the dose that saturates a face, whereas the calculation is for its best site. The 12 chances that H₂ or CH₄ reacts at a collision with a metal were 1.6 decades off, too high in 12, which passes (rev-vdW-DF2 was 1.0 decades off, too high in 10, and passes). The 43 full layers' densities were 27% off, which misses. On metals the outcome was right for 42 of 43 molecules that react on heating, and 18 of 27 that leave whole, which misses. Another 5 of its slowest cases hadn't ended. No rate was checked for a precursor of Mo, Ru or Hf, on a native oxide, or for any precursor on a layer.", "The layer is one packing in a small periodic cell, on an ideal slab, and a missing molecule repeats in every cell. A real layer has a range of gaps, and boundaries and dirt, and can spread aside to make room. A co-reactant can also change it, as by hydrolysing a silane's remaining ligands. So these numbers don't say whether a real film grows. No barrier in a layer has been checked against a measurement.", "Forty cases on layers were searched again, from another seed and with twice the effort. In r²SCAN+rVV10, 76 bound states moved by 0.06 eV on average (5% of the binding), and three were lower by 0.2 to 0.9 eV. 126 reactions' tops moved by 0.15 eV (13% of their mean distance from the gas's level): 12 were lower by 0.2 to 1.3 eV, and 14 higher by 0.2 to 1.0. So the fastest rate at 250 °C moved over a hundredfold on 17 of 75 faces. Both searches share their potentials and their rules for sites, and can miss the same path.", "Outside the rates, energies are electronic ones, extrapolated to no smearing, with no zero-point, thermal or entropy terms and no spin–orbit coupling. They hold for this slab and coverage, and the slab's size wasn't varied for this case.", "These are calculated steps on ideal slabs, and no forecast of whether or where a film grows, even where the methods agree. A rule that we built on such steps called 22 of 50 published cases of selective deposition rightly (44%), where always saying “no selectivity” gets 25."], "on_the_full_layer": {"the_layer_alone": {"room_above_the_roomiest_site_Å": 2.6, "work_function_eV": 3.53, "dipole_e_Å": 1.24}, "binding": {"value": {"quantity": "adsorption energy of the whole precursor, which is negative where it binds", "eV": {"r²SCAN+rVV10": -0.83, "optB88-vdW": -1.0, "rev-vdW-DF2": -0.71}, "agreement": "The slab's 3 methods with dispersion agree on the sign, and span 0.29 eV, or 35% of r²SCAN+rVV10's value."}, "held_by": "no bond or hydrogen bond, going by distances", "shortest_distances_Å": {"its Hf to an inhibitor's H": 3.39}, "height_of_its_Hf_above_the_undisturbed_layer's_highest_heavy_atom_Å": 3.5, "bader_charge_of_the_bound_molecule_e": 0.02}, "reactions": [{"sort": "scission of one of its C–H bonds", "equation": "HfCp(NMe₂)₃ → C₁₁H₂₂HfN₃* + H*, by C–H scission"}, {"sort": "scission of its Hf–NMe₂ bond", "equation": "HfCp(NMe₂)₃ → Hf(C₅H₅)(NMe₂)₂* + NMe₂*"}], "not_searched": ["No attack on the inhibitor was searched, since none of the usual sorts suits it and this precursor.", "The clean face's reaction HfCp(NMe₂)₃ → Hf(NMe₂)₃* + C₅H₅* wasn't searched here."], "rates": {"celsius": [150, 250, 350], "gas_pressure_Pa": 10, "log10_collisions_with_a_site_per_second": [4.1, 4.1, 4.0], "the_whole_molecule": {"vibrations": "estimated", "entropy_of_adsorption_J_per_mol_K_at_250_C_and_1_bar": -215, "desorption": {"log10_prefactor_per_second_at_250_C": 19.1, "arrhenius_activation_energy_eV_at_250_C": {"r²SCAN+rVV10": 0.71, "optB88-vdW": 0.89}, "log10_rate_constant_per_second": {"r²SCAN+rVV10": [10.6, 12.2, "at once"], "rev-vdW-DF2": [12.0, "at once", "at once"], "optB88-vdW": [8.5, 10.6, 11.9], "spread": [3.5, null, null]}}, "log10_share_of_sites_taken_if_it_did_not_react": {"r²SCAN+rVV10": [-6.5, -8.2, -9.3], "rev-vdW-DF2": [-7.9, -9.3, -10.3], "optB88-vdW": [-4.4, -6.5, -7.9], "spread": [3.5, 2.8, 2.4]}}, "reactions": [{"equation": "HfCp(NMe₂)₃ → C₁₁H₂₂HfN₃* + H*, by C–H scission"}, {"equation": "HfCp(NMe₂)₃ → Hf(C₅H₅)(NMe₂)₂* + NMe₂*"}]}}, "on_the_layer_with_one_molecule_missing": {"the_layer_alone": {"room_above_the_roomiest_site_Å": 3.5, "work_function_eV": 3.66, "dipole_e_Å": 1.14}, "binding": {"value": {"quantity": "adsorption energy of the whole precursor, which is negative where it binds", "eV": {"r²SCAN+rVV10": -1.42, "optB88-vdW": -1.12, "rev-vdW-DF2": -1.03}, "agreement": "The slab's 3 methods with dispersion agree on the sign, and span 0.39 eV, or 27% of r²SCAN+rVV10's value."}, "held_by": "bonding of its C to the face's W", "shortest_distances_Å": {"its C to the face's W": 2.19}, "height_of_its_Hf_above_the_undisturbed_layer's_highest_heavy_atom_Å": 0.2, "bader_charge_of_the_bound_molecule_e": -0.95}, "reactions": [{"sort": "scission of one of its C–H bonds", "equation": "HfCp(NMe₂)₃ → C₁₁H₂₂HfN₃* + H*, by C–H scission", "outcome": "DFT converged a saddle, which in the learned potential leads from the whole precursor to the products. On the way in between the inhibitors, the potential found no hump that lay above both its own top of the reaction and a level 1.1 eV under the gas.", "values": [{"quantity": "energy of the saddle, from the layer and the gas apart", "eV": {"r²SCAN+rVV10": -0.26, "optB88-vdW": 0.04, "rev-vdW-DF2": 0.1}, "agreement": "The slab's 3 methods with dispersion disagree on the sign, and span 0.36 eV, or 138% of r²SCAN+rVV10's value."}, {"quantity": "barrier, from the bound precursor to the saddle", "eV": {"r²SCAN+rVV10": 1.15, "optB88-vdW": 1.16, "rev-vdW-DF2": 1.13}, "agreement": "The slab's 3 methods with dispersion span 0.03 eV, or 3% of r²SCAN+rVV10's value."}, {"quantity": "that top less the same reaction's on the clean face, each from its own reactants apart, in its own cell and at its own best site, which needn't be the same one", "eV": {"r²SCAN+rVV10": 3.69, "optB88-vdW": 3.02, "rev-vdW-DF2": 3.43}, "agreement": "The slab's 3 methods with dispersion agree on the sign, and span 0.67 eV, or 18% of r²SCAN+rVV10's value."}, {"quantity": "reaction energy with all the products on the surface, from the layer and the gas apart", "eV": {"r²SCAN+rVV10": -0.84, "optB88-vdW": -0.4, "rev-vdW-DF2": -0.37}, "agreement": "The slab's 3 methods with dispersion agree on the sign, and span 0.47 eV, or 56% of r²SCAN+rVV10's value."}], "states": [{"state": "the reaction's top", "energy_eV": -0.26, "lengths_Å": {"C146–H151": 1.64, "H151–W78": 1.86, "C146–W78": 2.35}, "height_of_its_Hf_above_the_undisturbed_layer's_highest_heavy_atom_Å": 0.4, "bonded_neighbours_Å": {"W78": "H151 1.86, C146 2.35, C150 2.51, 10 W at 2.67 to 3.25", "C146": "C150 1.46, C147 1.51, Hf145 2.27, W78 2.35", "H151": "W78 1.86"}, "bader_charges_e": {"W78": 0.32, "C146": -0.55, "H151": -0.2}, "work_function_eV": 3.36, "dipole_e_Å": 1.38}, {"state": "the products on the surface", "energy_eV": -0.84, "lengths_Å": {"C146–H151": 2.48, "H151–W78": 2.08, "C146–W78": 2.07}, "height_of_its_Hf_above_the_undisturbed_layer's_highest_heavy_atom_Å": 0.3, "bonded_neighbours_Å": {"W78": "C146 2.07, C147 2.44, C150 2.51, H151 2.08, 10 W at 2.74 to 3.33", "C146": "C150 1.50, C147 1.55, W78 2.07, Hf145 2.28", "H151": "W74 1.88, W79 1.97, W78 2.08"}, "bader_charges_e": {"W78": 0.61, "C146": -0.68, "H151": -0.45}, "work_function_eV": 3.38, "dipole_e_Å": 1.37}], "positions_Å": {"the reaction's top": "W66 -0.59 8.20 12.72; W67 -0.77 10.92 12.62; W78 -3.13 7.02 12.77; W83 -3.29 9.84 12.70; Hf145 -2.74 8.26 17.17; C146 -3.16 7.74 15.01; C147 -3.05 9.23 14.78; C148 -1.58 9.54 14.47; C149 -0.82 8.32 14.83; C150 -1.80 7.24 14.88; H151 -4.39 7.09 14.14; H152 -3.61 9.91 15.42; H153 -1.17 10.49 14.85; H154 0.10 8.32 15.38; H155 -1.51 6.25 15.21; C156 -5.19 7.10 18.33; N157 -4.43 8.33 18.28; C158 -4.93 9.33 19.19; H159 -5.20 6.67 19.35; H160 -6.23 7.24 18.02; H161 -4.75 6.36 17.66; H162 -5.98 9.57 18.98; H163 -4.87 8.99 20.23; H164 -4.35 10.25 19.09; C165 -1.45 9.99 19.19; N166 -1.94 10.02 17.82; C167 -1.88 11.37 17.32; H168 -1.56 9.00 19.63; H169 -0.39 10.28 19.24; H170 -2.01 10.70 19.82; H171 -0.87 11.80 17.41; H172 -2.17 11.41 16.27; H173 -2.56 12.03 17.87; C174 -0.15 7.04 18.21; N175 -1.59 6.88 18.15; C176 -2.01 5.91 19.15; H177 0.39 6.11 17.99; H178 0.20 7.80 17.50; H179 0.18 7.36 19.22; H180 -3.09 5.72 19.09; H181 -1.79 6.26 20.17; H182 -1.50 4.95 19.02"}}], "not_searched": ["No further reaction was searched, since in the learned potential the precursor reacts freely with the face itself."], "rates": {"celsius": [150, 250, 350], "gas_pressure_Pa": 10, "log10_collisions_with_a_site_per_second": [4.1, 4.1, 4.0], "the_whole_molecule": {"vibrations": "estimated", "entropy_of_adsorption_J_per_mol_K_at_250_C_and_1_bar": -276, "desorption": {"log10_prefactor_per_second_at_250_C": 22.3, "arrhenius_activation_energy_eV_at_250_C": {"r²SCAN+rVV10": 1.48, "rev-vdW-DF2": 1.1, "optB88-vdW": 1.18}, "log10_rate_constant_per_second": {"r²SCAN+rVV10": [4.6, 8.0, 10.3], "rev-vdW-DF2": [9.1, 11.7, "at once"], "optB88-vdW": [8.1, 10.8, 12.7], "spread": [4.5, 3.7, null]}}, "log10_share_of_sites_taken_if_it_did_not_react": {"r²SCAN+rVV10": [-0.6, -3.9, -6.2], "rev-vdW-DF2": [-5.0, -7.6, -9.3], "optB88-vdW": [-4.0, -6.8, -8.6], "spread": [4.4, 3.7, 3.1]}}, "reactions": [{"equation": "HfCp(NMe₂)₃ → C₁₁H₂₂HfN₃* + H*, by C–H scission", "note": "By r²SCAN+rVV10 at 150 °C its H could return within a second, so its rate holds only if that H is carried off.", "vibrations": "estimated", "over_its_transition_state_from_the_bound_molecule": {"log10_prefactor_per_second_at_250_C": 13.4, "arrhenius_activation_energy_eV_at_250_C": {"r²SCAN+rVV10": 1.11, "rev-vdW-DF2": 1.09, "optB88-vdW": 1.12}, "log10_rate_constant_per_second": {"r²SCAN+rVV10": [0.3, 2.8, 4.5], "rev-vdW-DF2": [0.5, 2.9, 4.6], "optB88-vdW": [0.1, 2.7, 4.4], "spread": [0.4, 0.2, 0.2]}}, "log10_reverse_rate_constant_per_second": {"r²SCAN+rVV10": [6.2, 7.6, 8.6], "rev-vdW-DF2": [7.5, 8.6, 9.4], "optB88-vdW": [7.8, 8.9, 9.7], "spread": [1.6, 1.3, 1.1]}, "log10_chance_that_a_colliding_molecule_reacts_before_it_leaves": {"r²SCAN+rVV10": [-4.4, -5.2, -5.8], "rev-vdW-DF2": [-8.7, -8.7, -8.7], "optB88-vdW": [-8.0, -8.2, -8.3], "spread": [4.3, 3.5, 2.9]}, "log10_rate_per_site_per_second": {"r²SCAN+rVV10": [-0.4, -1.2, -1.8], "rev-vdW-DF2": [-4.6, -4.7, -4.7], "optB88-vdW": [-3.9, -4.1, -4.2], "spread": [4.2, 3.5, 2.9]}}]}}, "run_times": ["annealing of the layer with the learned potential PET-MAD and D3(BJ), 2 runs (144 to 159 atoms): 554 to 580 s each on 16 vCPUs (AMD EPYC).", "search for the precursor's poses on the layer with the learned potential PET-MAD and D3(BJ), 2 runs (182 to 197 atoms): 873 to 1,220 s each on 16 vCPUs (AMD EPYC, Intel Xeon).", "search for the precursor's reaction in the layer with the learned potential PET-MAD and D3(BJ), 3 runs (182 to 197 atoms): 2,635 to 4,330 s each on 16 vCPUs (AMD EPYC, Intel Xeon).", "r²SCAN+rVV10 relaxation of a molecule in the DFT code, with the learned potential PET-MAD choosing the steps (38 atoms): 99 s on 16 vCPUs (AMD EPYC).", "r²SCAN+rVV10 single point of a molecule in the DFT code, with a search for lower electronic states (38 atoms): 65 s on 16 vCPUs (AMD EPYC).", "r²SCAN+rVV10 relaxation, with the learned potential PET-MAD choosing the steps, 10 runs (144 to 197 atoms): 75 to 736 s each on 16 vCPUs (AMD EPYC).", "anneals by molecular dynamics, and relaxations with a learned potential, and not DFT, 6 runs (182 to 197 atoms): 55 to 176 s each on one shared H100.", "r²SCAN+rVV10 single point, with a search for lower electronic states, 9 runs (144 to 197 atoms): 943 to 1,743 s each on 16 vCPUs (AMD EPYC, Intel Xeon).", "r²SCAN+rVV10 search for a saddle in the DFT code, with the learned potential PET-MAD choosing the steps, 3 runs (182 to 197 atoms): 356 to 452 s each on 16 vCPUs (AMD EPYC).", "r²SCAN+rVV10 relaxation, with the learned potential PET-MAD choosing the steps (197 atoms): 558 s on 32 vCPUs (AMD EPYC).", "r²SCAN+rVV10 single point, with a search for lower electronic states (197 atoms): 434 s on 32 vCPUs (AMD EPYC).", "r²SCAN+rVV10 held relaxation, with the learned potential PET-MAD choosing the steps (197 atoms): 733 s on 16 vCPUs (Intel Xeon).", "rev-vdW-DF2 single point, with a search for lower electronic states, 8 runs (144 to 197 atoms): 481 to 1,454 s each on 16 vCPUs (AMD EPYC, Intel Xeon).", "optB88-vdW single point, with a search for lower electronic states, 8 runs (144 to 197 atoms): 429 to 1,467 s each on 16 vCPUs (AMD EPYC, Intel Xeon).", "rev-vdW-DF2 single point of a molecule in the DFT code, with a search for lower electronic states (38 atoms): 35 s on 16 vCPUs (AMD EPYC).", "optB88-vdW single point of a molecule in the DFT code, with a search for lower electronic states (38 atoms): 25 s on 16 vCPUs (AMD EPYC).", "rev-vdW-DF2 single point, with a search for lower electronic states (197 atoms): 382 s on 32 vCPUs (AMD EPYC).", "optB88-vdW single point, with a search for lower electronic states (197 atoms): 386 s on 32 vCPUs (AMD EPYC)."]}